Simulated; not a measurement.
{"formula": "Cd4TeSe3", "space_group": "P-43m", "property": "point defect", "of": {"defect": "Se vacancy"}, "method": {"name": "HSE06 supercell at one k-point, with the atoms relaxed from where r²SCAN+rVV10 left them after a search in PBEsol, and corrected for its size, with r²SCAN+rVV10's changes of energy in a larger supercell of 96 atoms", "program": "VASP 6.6.1, with our DFT code for the band gap and the permittivities, and pydefect 0.10.1 for the correction", "known_error": "Seven anion vacancies' levels were 0.5 eV from measured ones on average; those tests had no larger supercell and no relaxation in the hybrid."}, "notes": ["Charges from +2 to 0 were calculated, in a supercell of 48 atoms whose images lie 10.7 Å apart. There, at one mean-value k-point, away from Γ, VASP relaxed seven defect structures with PBEsol, and then, with r²SCAN+rVV10, the best at each charge that the defect held. A relaxation stops, often at its first step in the second functional, once it is predicted to gain under 4 meV more in the first or 8 meV in the second, and that gain is counted. One that runs out of steps may have up to 50 meV left. The size correction (after Kumagai and Oba) uses a static permittivity of 10.2.", "The remaining notes are on the crystal's structure and ground state.", "Without spin–orbit coupling, a narrow gap in r²SCAN+rVV10 of a compound of Sb, Te, Hg or Tl can be too wide as well as too narrow.", "With spin–orbit coupling a gap in r²SCAN+rVV10 is usually too narrow, so it needn't be nearer the real one than the gap without."], "caution": "Some of these results are doubtful; see the notes after them.", "structure": {"cell": {"a": 6.206}, "sites": [["Cd", "4e", 0.2589, 0.2589, 0.2589], ["Te", "1a", 0, 0, 0], ["Se", "3c", 0, 0.5, 0.5]], "relaxed_in": "r²SCAN+rVV10", "starting_structure": "an ordered model of a disordered alloy, made by putting other elements into a structure from the Materials Project or the Crystallography Open Database and relaxing it with the learned potential PET-OMat"}, "values": {"host_band_gap_eV": 1.42, "stable_charges": [2, 0], "further_charges_may_be_stable": true, "transition_levels": [{"charges": "+2/0", "above_valence_band_eV": 1.12, "below_conduction_band_eV": 0.3}]}, "ground_state": {"method": "r²SCAN+rVV10", "program": "our DFT code", "energy_above_hull_meV_per_atom": 11, "magnetic_order": "none"}, "notes_on_the_results": {"notes": ["VASP then relaxed the perfect cell and three of the defect's structures in HSE06, on the same lattice but without dispersion forces. The perfect cell's atoms moved by up to 0.01 Å, which gained 0.00 eV, and the defect's structures were given the same moves beforehand. The valence-band top is the perfect cell's highest level, moved by r²SCAN's step from its k-point to the true top. The gap of 1.42 eV is HSE06's by our DFT code on r²SCAN's structure, plus the 0.02 eV by which relaxing widened it at the cell's k-point. These values leave out spin–orbit coupling, which narrows the ground state's gap by 0.16 eV.", "With r²SCAN+rVV10, VASP also relaxed the states that are stable or nearly so in a larger supercell, of 96 atoms whose images lie 15.2 Å apart, and corrected them likewise. That changed their energies by +0.02 eV at +2, +0.02 eV at +1 and −0.03 eV at 0. HSE06 wasn't run in that cell, and its energies at those charges are given the same changes.", "As the Fermi level rises through the gap, the defect's charge goes from +2 to 0. (+2/0) lies 1.12 eV above the valence-band top and 0.30 eV below the conduction-band bottom. It takes more than one electron at once (negative U), and there the charge +1 lies 0.24 eV higher by a hydrogen-like estimate. No negative state was found to be stable in the gap.", "Counting from the valence-band top, the study from r²SCAN+rVV10's energies, in HSE06's gap of 1.40 eV on r²SCAN's structure, has (+2/0) at 0.90 eV.", "At a charge of +2, its 4 nearest Cd (at first 2.66 Å away) move about 0.7 Å outwards. At a charge of 0, its 4 nearest Cd (at first 2.66 Å away) move by up to 0.6 Å outwards and 0.6 Å inwards.", "The defect's own relaxation in HSE06 gained 0.01 eV at +2, 0.01 eV at +1 and 0.01 eV at 0.", "No run was made at a negative charge, since the search stops where PBEsol shows no level of the defect's own for more electrons, so such a state isn't ruled out.", "Another form of this crystal is 3 meV per atom lower, so this one may be unstable to a distortion that this supercell can't hold."]}, "run_times": {"this_property": ["Our DFT code, r²SCAN single point, 2 runs (8 atoms): 8 s (54 k-points) and 12 s (256 k-points) on 4 vCPUs (AMD EPYC).", "Our DFT code, r²SCAN single point with band energies, 3 runs (8 atoms, 5×5×5 k-mesh): from 9 s (bands at 2 k-points) to 17 s (bands at 36 k-points) on 4 vCPUs (AMD EPYC), summing to 36 s.", "Our DFT code, HSE06 single point with band energies (8 atoms, 54 k-points, bands at 1 k-point): 26 s on 16 vCPUs (AMD EPYC).", "Our DFT code, r²SCAN DFPT Γ-point phonons, permittivity and Born charges with their ground state (8 atoms, 5×5×5 k-mesh, 7×7×7 k-mesh for the density and further k-points of its own for the field's response): 76 s on 16 vCPUs (AMD EPYC).", "pydefect, finite-size charge corrections, 11 runs: 2 to 3 s each on 4 vCPUs (AMD EPYC), summing to 23 s.", "Its runs, timed or not, include those on the perfect crystal, and the semilocal search for the defect's structures."]}}